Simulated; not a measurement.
{"formula": "GaSb", "space_group": "F-43m", "property": "the phonon spectrum, its stability, and the vibrational entropy and zero-point energy", "method": {"name": "harmonic phonons, starting from the crystal as relaxed in r²SCAN+rVV10", "program": "dft", "settings": {"functional": "r2SCAN"}, "run_in": "r²SCAN+rVV10", "as_run": ["Harmonic phonons with r²SCAN+rVV10, by frozen waves at 8 distinct wavevectors, interpolated by phonopy from a superlattice that is at least 17 Å across. The LO–TO splitting is from Born charges and ε∞ found by perturbation theory with r²SCAN."], "by_quantity": ["standard entropy: r²SCAN+rVV10, harmonic, at 298 K", "heat capacity: r²SCAN+rVV10, harmonic, at constant volume, at 298 K", "highest phonon at Γ without LO–TO splitting: r²SCAN+rVV10, harmonic"], "in_general": "Force constants come from frozen waves, after relaxing the crystal again if the functional is another, and the LO–TO splitting from Born charges. Anharmonicity is left out, so a structure that heat keeps stable can have imaginary modes. Soft modes depend strongly on the cell, and therefore on the functional. Nine in ten simple crystals' entropies lie within 6% of measured ones (76 tests; CRC Handbook; Robie and Hemingway, 1995). The DFT code gives the forces and Born charges. Our own scripts find the force constants and frequencies at the calculated wavevectors. phonopy interpolates between them, and the scripts sum over its modes."}, "notes": ["Harmonic phonons with r²SCAN+rVV10, by frozen waves at 8 distinct wavevectors, interpolated by phonopy from a superlattice that is at least 17 Å across. The LO–TO splitting is from Born charges and ε∞ found by perturbation theory with r²SCAN.", "Dispersion: every mode's frequency in cm⁻¹ along three lines from Γ, in the reciprocal axes of the conventional cell, up to the wave that doubles the primitive cell. A point with * is interpolated. At ζ = 0 the modes have the field of a long wave along that line."], "structure": {"cell": {"a": 6.104}, "sites": [["Ga", "4a", 0, 0, 0], ["Sb", "4c", 0.25, 0.25, 0.25]], "relaxed_in": "r²SCAN+rVV10", "starting_structure": "a calculated one from the Materials Project"}, "values": {"has_no_imaginary_phonon_by_r²SCAN+rVV10": true, "lowest_optical_phonon_at_Γ_(negative_if_imaginary)_by_r²SCAN+rVV10_in_cm⁻¹": 227, "highest_phonon_at_Γ_without_the_LO_shift_by_r²SCAN+rVV10_in_cm⁻¹": 227, "lowest_phonon_among_the_waves_that_double_the_cell_(negative_if_imaginary)_by_r²SCAN+rVV10_in_cm⁻¹": 45, "most_imaginary_phonon_(negative_or_0_if_there_is_none)_by_r²SCAN+rVV10_in_cm⁻¹": 0, "top_of_the_phonon_spectrum_by_r²SCAN+rVV10_in_cm⁻¹": 235, "mean_phonon_frequency_by_r²SCAN+rVV10_in_cm⁻¹": 148, "ratio_of_the_lowest_phonon_gap's_upper_edge_to_its_lower_(1_if_there_is_no_gap)_by_r²SCAN+rVV10": 1.12, "zero-point_energy_by_r²SCAN+rVV10_in_meV_per_atom": 27.5, "vibrational_entropy_at_298_K_by_r²SCAN+rVV10_in_J/(K·mol_of_atoms)": 37.8, "harmonic_heat_capacity_at_298_K_by_r²SCAN+rVV10_in_J/(K·mol_of_atoms)": 23.7}, "notes_on_the_results": {"notes": ["Stability: no mode is imaginary at the wavevectors that were calculated, and the interpolation finds none between them, though it can miss a weak instability to a uniform strain.", "At Γ the optical modes are at 227 (×3) cm⁻¹. That is without the field of a longitudinal wave, with which the highest is 235 cm⁻¹. No mode elsewhere is higher.", "On the zone's boundary, where a wave doubles the cell, the lowest mode at each point is 45 cm⁻¹ at L and 56 cm⁻¹ at X. The softest has 62% of its kinetic energy on Sb and 38% on Ga, and moves the atoms mostly across the wavevector.", "Branches, with each element's share of their kinetic energy: 3 from 0 to 162 cm⁻¹ (67% Sb, 33% Ga); 3 from 182 to 235 cm⁻¹ (67% Ga, 33% Sb). The gap between them is 20 cm⁻¹ wide, and the frequency of its upper edge is 1.12 times that of its lower edge.", "The mean frequency is 148 cm⁻¹. By element it is 165 for Ga and 131 for Sb. At 298 K the root-mean-square displacement along one axis is 0.107 Å for Ga and 0.099 Å for Sb.", "The zero-point energy is 27.5 meV per atom, and the vibrational free energy, with it, is −36 meV per atom at 298 K, −183 at 600 K and −439 at 1000 K. At 298 K the entropy is 37.8 and the heat capacity at constant volume 23.7 J/(K·mol of atoms), which is 95% of 3R. These leave out anharmonicity and thermal expansion.", "Along (ζ, 0, 0), ζ = 0: 0 (×3), 227 (×2), 235; ζ = 1/4*: 32 (×2), 55, 222 (×2), 234; ζ = 1/2: 53 (×2), 104, 213 (×2), 228; ζ = 3/4*: 57 (×2), 143, 209 (×2), 218; ζ = 1: 56 (×2), 162, 210 (×3).", "Along (ζ, ζ, 0), ζ = 0: as above; ζ = 1/4*: 33, 49, 77, 221, 222, 227; ζ = 1/2: 56, 79, 124, 196, 214, 222; ζ = 3/4*: 62, 80, 147, 188, 209, 218; ζ = 1: 56 (×2), 162, 210 (×3).", "Along (ζ, ζ, ζ), ζ = 0: as above; ζ = 1/8*: 23 (×2), 53, 224 (×2), 232; ζ = 1/4: 39 (×2), 102, 220 (×2), 224; ζ = 3/8*: 44 (×2), 140, 211, 219 (×2); ζ = 1/2: 45 (×2), 157, 202, 219 (×2)."]}, "run_times": {"this_calculation": ["r²SCAN+rVV10 single point, 3 runs (2 atoms, 1,024 k-points): 8 to 48 s each on 4 vCPUs (Intel Xeon), summing to 1.7 min.", "r²SCAN+rVV10 single point, 13 runs: from 18 s (4 atoms, 512 k-points) to 2.2 min (8 atoms, 256 k-points) on 16 vCPUs (Intel Xeon), summing to 13 min.", "r²SCAN DFPT permittivity and Born charges with their ground state (2 atoms, 9×9×9 k-mesh, 12×12×12 non-uniform k-mesh for the field's response in a reduced basis): 2.2 min on 4 vCPUs (Intel Xeon).", "phonopy, phonon spectrum and thermal properties from given force constants (2 atoms): 2 s on 4 vCPUs (AMD EPYC).", "phonopy, phonon dispersion from given force constants (2 atoms): 1 s on 4 vCPUs (AMD EPYC).", "Together these used 3.8 vCPU-hours."]}}